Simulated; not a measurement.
{"material": "amorphous SiO₂/largely crystalline HfO₂ with an oxide layer of 75% Ca and 25% Sc", "family": "dipole layers between amorphous silica and largely crystalline hafnia", "design": {"dopant": "Ca", "codopant": "Sc", "share": 25}, "added_cations_1e14_per_cm2": {"Ca": 5.44, "Sc": 1.81}, "method": "Learned potentials made this structure. NEP89 quenched the two films, and PET-MAD relaxed them, and then, with every mass set to 25 u, melted the middle of the stack at 5000 K, held it at 3200 K for 4.5 ps, cooled it to 1400 K in 9 ps and then to 100 K, and relaxed it. r²SCAN at 500 eV (PAW, Γ point, dipole correction) then relaxed it for up to 12 steps, towards 0.12 eV/Å. Atoms tagged 0 stayed where the potentials put them, and those tagged 2 moved as one body. The undoped stacks' and crystalline oxides' values were calculated beforehand in the DFT code, with the same PAW files. A threshold shift is the vacuum step of a blank, which is the same stack with a layer of HfO₂, less this stack's.", "check_against_measurements": "This method missed its check: for six elements, differences between mean shifts were 0.32 V off, where 0.25 was allowed and predicting no change gives 0.44. That supports a large change's direction, and not its size. The other quantities are unchecked. No measured shift was compared for Ca. Measured with Sc alone, in other stacks: −0.05 V for a whole film of its oxide, with fixed charge taken out (Adachi et al., ECS Transactions 11(4), 157, 2007).", "limits": "There is no silicon channel, gate metal or fixed charge, and the layer was put at the interface by hand. The potentials have no explicit long-range electrostatics. PET-MAD's energies favour large dipoles more than r²SCAN's do, so it probably exaggerates differences between layers. The slab's free faces can set its gap. The melt's height is fixed by an assumed volume for each oxide, which the added thickness mostly repeats.", "note": "This is one small glass. Its step scatters from glass to glass by 0.6 to 1.2 V, depending on the layer, so only the mean of many is a prediction. A state's shares are as the DFT code divides it among the atoms, and another division would give other shares.", "zero_of_the_shifts": "The blank only adds HfO₂ to HfO₂, which should shift nothing, yet its vacuum step lies 0.26 ± 0.05 V from that of the stack with no layer, for an unknown cause. So the zero of these shifts is unsure by about that much, and those from the blank were mostly more negative than the measured ones.", "threshold_shift_of_all_cells_V": {"mean": -0.64, "standard_error": 0.078, "cells": 128, "mean_from_the_stack_with_no_layer": -0.376}, "r2SCAN": {"vacuum_step_hafnia_less_silica_eV": -0.389, "slab_gap_eV": 4.179, "highest_filled_state_shares": {"O": 0.94, "Si": 0.03, "Hf": 0.01, "Sc": 0.0, "Ca": 0.01}, "lowest_empty_state_shares": {"O": 0.4, "Si": 0.0, "Hf": 0.59, "Sc": 0.01, "Ca": 0.0}, "threshold_shift_V": -1.555, "largest_force_left_eV_per_angstrom": 0.074, "dopants": {"Ca": {"effective_coordination_number": 4.62, "oxygen_bond_angstrom": 2.347, "share_of_its_oxygens_on_Si": 0.71, "share_of_its_oxygens_on_Hf": 0.54}, "Sc": {"effective_coordination_number": 4.69, "oxygen_bond_angstrom": 2.073, "share_of_its_oxygens_on_Si": 0.12, "share_of_its_oxygens_on_Hf": 1.0}}, "Si_O_Si_bridges": 40, "oxygens_on_one_Si": 16, "O_O_bonds": 0}, "structure_from_the_learned_potentials": {"cell_angstrom": [10.5, 10.5, 29.0], "elements": "O O O O O Si Si O Si Si Si Si O O O O O O Si O O O Si O Si Si O Si Si O O O O O O Si O O O O Si O O O O Si Si Si O O O Si Si Si O O O O O O O Si O O O Si O O Si Si O O Hf Hf O Hf Hf O Hf O O O O O Hf O O O O Hf O O Hf Hf Hf Hf Hf O Hf O O Hf Hf O O O O O O O O Hf O O Hf O Hf O O O O O Hf O O Hf O O O O O Hf O O O O Hf O Hf O O O Hf O Sc O Ca Ca O Ca Ca O O O Ca Ca O O O O Sc", "tags": "11100010101011010011110001001100010111001110101101010011110111000111000021212112221112111112212111112221211122222222222121111112212221112112122211111111111111111", "positions_angstrom": [[7.745, 0.462, 10.316], [1.401, 7.73, 9.995], [0.497, 0.04, 14.837], [3.056, 2.138, 5.432], [9.836, 2.84, 7.725], [6.588, 8.017, 8.682], [9.71, 6.906, 12.57], [6.633, 6.939, 7.478], [2.852, 8.246, 9.514], [5.746, 5.693, 6.99], [4.713, 2.177, 11.297], [9.728, 3.36, 6.171], [7.301, 4.323, 10.508], [3.01, 9.358, 13.276], [7.892, 8.933, 8.527], [1.937, 0.047, 11.192], [4.562, 0.267, 6.6], [6.863, 2.815, 7.665], [6.126, 4.565, 11.539], [10.259, 1.026, 12.408], [8.447, 0.836, 14.226], [6.479, 7.379, 10.158], [1.737, 2.535, 6.266], [1.404, 1.349, 7.342], [3.181, 6.99, 6.845], [0.931, 6.176, 10.135], [0.522, 5.616, 8.674], [4.098, 9.515, 7.466], [10.022, 1.109, 14.062], [2.964, 1.313, 16.102], [2.936, 9.624, 8.618], [5.341, 8.984, 8.355], [10.031, 4.957, 6.296], [9.952, 9.748, 10.441], [1.696, 6.51, 6.444], [0.412, 0.446, 11.041], [3.703, 8.634, 10.837], [4.676, 5.016, 10.912], [3.284, 7.019, 8.48], [5.412, 4.876, 8.351], [3.321, 9.908, 11.806], [0.297, 1.69, 9.908], [5.72, 3.076, 12.258], [1.871, 3.975, 7.034], [3.251, 2.889, 11.254], [6.883, 3.196, 6.07], [3.091, 5.516, 14.444], [3.225, 4.524, 11.436], [3.531, 8.483, 6.343], [2.928, 4.923, 12.934], [0.426, 2.668, 5.31], [3.74, 10.394, 16.329], [5.512, 3.273, 8.465], [0.095, 1.511, 8.298], [10.279, 6.112, 11.234], [6.487, 5.876, 12.45], [2.115, 5.156, 10.491], [0.096, 8.239, 12.935], [6.562, 4.777, 5.941], [4.474, 0.616, 11.695], [6.104, 8.573, 12.556], [8.689, 10.055, 9.391], [9.449, 0.382, 8.2], [4.343, 6.039, 6.265], [8.344, 2.953, 5.462], [6.771, 7.341, 11.781], [5.478, 2.394, 9.831], [8.361, 7.679, 11.975], [0.892, 5.282, 7.136], [4.426, 1.811, 6.223], [4.299, 2.592, 7.646], [5.72, 2.302, 5.375], [7.433, 1.808, 23.26], [0.961, 3.161, 19.382], [2.18, 0.665, 23.679], [0.418, 6.394, 19.7], [3.932, 1.815, 23.26], [4.227, 5.122, 17.712], [1.307, 8.578, 14.451], [2.177, 5.918, 23.687], [0.429, 3.068, 21.681], [9.18, 8.358, 23.629], [5.742, 5.283, 20.165], [10.239, 1.732, 18.34], [3.763, 0.648, 19.597], [5.684, 0.664, 23.683], [7.171, 0.25, 17.648], [5.687, 10.498, 20.032], [0.076, 8.374, 18.799], [7.436, 0.899, 19.472], [9.091, 10.395, 20.093], [0.427, 5.594, 21.873], [3.927, 7.068, 23.257], [0.483, 10.473, 19.429], [9.18, 9.726, 22.15], [8.545, 4.229, 18.193], [7.108, 6.855, 19.85], [5.255, 7.587, 18.986], [0.93, 1.553, 16.541], [10.249, 5.816, 17.844], [9.177, 5.916, 23.69], [0.429, 1.811, 23.26], [5.681, 9.729, 22.154], [8.622, 3.82, 16.328], [5.679, 5.92, 23.686], [2.286, 7.06, 18.936], [9.053, 6.699, 20.204], [2.08, 4.772, 20.022], [7.432, 0.343, 21.862], [5.679, 3.107, 23.634], [9.181, 3.103, 23.642], [2.179, 9.732, 22.151], [2.176, 8.36, 23.623], [0.429, 8.32, 21.67], [7.43, 7.065, 23.259], [0.429, 0.346, 21.864], [9.179, 4.475, 22.168], [7.439, 3.066, 21.681], [5.676, 8.361, 23.629], [2.259, 9.678, 20.062], [3.93, 8.32, 21.671], [1.951, 6.677, 14.566], [3.796, 3.352, 16.858], [4.128, 2.195, 18.514], [2.891, 9.06, 15.859], [6.051, 9.019, 17.588], [1.872, 1.54, 19.958], [7.434, 8.315, 21.673], [3.929, 5.593, 21.874], [5.231, 10.284, 15.751], [3.933, 0.346, 21.867], [5.68, 4.481, 22.165], [2.182, 3.106, 23.634], [1.249, 10.358, 17.571], [9.798, 4.25, 19.863], [7.426, 2.72, 18.804], [0.428, 7.067, 23.256], [7.493, 5.879, 18.062], [3.998, 6.024, 19.388], [9.178, 0.66, 23.68], [7.694, 8.413, 18.614], [7.432, 5.592, 21.873], [2.177, 4.479, 22.163], [3.932, 3.068, 21.678], [1.751, 8.393, 17.548], [0.052, 2.432, 14.872], [7.88, 10.012, 12.462], [7.152, 1.847, 15.969], [2.622, 4.306, 15.407], [0.099, 4.823, 15.342], [4.914, 8.322, 14.427], [6.482, 7.841, 16.133], [5.498, 3.297, 15.971], [3.991, 9.948, 17.918], [8.226, 2.618, 9.788], [6.194, 5.508, 16.065], [9.503, 5.937, 13.797], [0.245, 8.057, 16.165], [4.534, 6.13, 14.718], [1.599, 3.225, 17.464], [9.202, 7.57, 17.501]]}, "structure_after_r2SCAN": {"cell_angstrom": [10.5, 10.5, 29.0], "elements": "O O O O O Si Si O Si Si Si Si O O O O O O Si O O O Si O Si Si O Si Si O O O O O O Si O O O O Si O O O O Si Si Si O O O Si Si Si O O O O O O O Si O O O Si O O Si Si O O Hf Hf O Hf Hf O Hf O O O O O Hf O O O O Hf O O Hf Hf Hf Hf Hf O Hf O O Hf Hf O O O O O O O O Hf O O Hf O Hf O O O O O Hf O O Hf O O O O O Hf O O O O Hf O Hf O O O Hf O Sc O Ca Ca O Ca Ca O O O Ca Ca O O O O Sc", "tags": "11100010101011010011110001001100010111001110101101010011110111000111000021212112221112111112212111112221211122222222222121111112212221112112122211111111111111111", "positions_angstrom": [[7.788, 0.434, 10.346], [1.425, 7.729, 10.002], [0.598, 0.101, 14.805], [3.056, 2.138, 5.432], [9.836, 2.84, 7.725], [6.588, 8.017, 8.682], [9.778, 6.968, 12.569], [6.633, 6.939, 7.478], [2.868, 8.248, 9.515], [5.746, 5.693, 6.99], [4.763, 2.188, 11.294], [9.728, 3.36, 6.171], [7.337, 4.33, 10.45], [3.076, 9.394, 13.244], [7.892, 8.933, 8.527], [1.992, 0.059, 11.145], [4.562, 0.267, 6.6], [6.863, 2.815, 7.665], [6.184, 4.583, 11.502], [10.324, 1.04, 12.381], [8.556, 0.912, 14.224], [6.498, 7.368, 10.149], [1.737, 2.535, 6.266], [1.404, 1.349, 7.342], [3.181, 6.99, 6.845], [0.968, 6.171, 10.134], [0.522, 5.616, 8.674], [4.098, 9.515, 7.466], [10.13, 1.176, 14.039], [3.087, 1.401, 16.028], [2.936, 9.624, 8.618], [5.341, 8.984, 8.355], [10.031, 4.957, 6.296], [10.011, 9.745, 10.408], [1.696, 6.51, 6.444], [0.459, 0.446, 11.017], [3.747, 8.64, 10.816], [4.733, 5.026, 10.878], [3.284, 7.019, 8.48], [5.412, 4.876, 8.351], [3.371, 9.928, 11.773], [0.324, 1.694, 9.896], [5.785, 3.094, 12.227], [1.871, 3.975, 7.034], [3.31, 2.908, 11.25], [6.883, 3.196, 6.07], [3.19, 5.592, 14.4], [3.286, 4.542, 11.411], [3.531, 8.483, 6.343], [3.03, 4.96, 12.907], [0.426, 2.668, 5.31], [3.86, 10.486, 16.272], [5.512, 3.273, 8.465], [0.095, 1.511, 8.298], [10.354, 6.12, 11.27], [6.561, 5.883, 12.416], [2.169, 5.16, 10.463], [0.137, 8.324, 12.919], [6.562, 4.777, 5.941], [4.526, 0.626, 11.671], [6.187, 8.597, 12.531], [8.716, 10.035, 9.397], [9.449, 0.382, 8.2], [4.343, 6.039, 6.265], [8.344, 2.953, 5.462], [6.834, 7.355, 11.76], [5.512, 2.381, 9.819], [8.427, 7.694, 11.919], [0.892, 5.282, 7.136], [4.426, 1.811, 6.223], [4.299, 2.592, 7.646], [5.72, 2.302, 5.375], [7.609, 1.878, 23.2], [1.117, 3.228, 19.35], [2.356, 0.734, 23.619], [0.598, 6.461, 19.664], [4.108, 1.884, 23.2], [4.391, 5.194, 17.668], [1.387, 8.641, 14.434], [2.353, 5.988, 23.627], [0.606, 3.138, 21.621], [9.356, 8.427, 23.569], [5.914, 5.371, 20.107], [10.387, 1.818, 18.318], [3.928, 0.729, 19.551], [5.861, 0.734, 23.623], [7.326, 0.347, 17.598], [5.858, 10.569, 19.958], [0.264, 8.459, 18.768], [7.614, 0.978, 19.419], [9.259, 10.461, 20.034], [0.603, 5.663, 21.813], [4.104, 7.138, 23.197], [0.648, 10.556, 19.388], [9.356, 9.795, 22.09], [8.72, 4.332, 18.156], [7.257, 6.952, 19.791], [5.398, 7.676, 18.921], [1.059, 1.646, 16.506], [10.424, 5.871, 17.8], [9.354, 5.986, 23.63], [0.605, 1.88, 23.2], [5.857, 9.799, 22.094], [8.798, 3.887, 16.302], [5.856, 5.99, 23.626], [2.454, 7.128, 18.881], [9.212, 6.798, 20.071], [2.258, 4.838, 19.965], [7.608, 0.412, 21.802], [5.855, 3.176, 23.574], [9.357, 3.172, 23.582], [2.355, 9.801, 22.091], [2.353, 8.429, 23.563], [0.605, 8.389, 21.61], [7.606, 7.135, 23.199], [0.605, 0.416, 21.804], [9.356, 4.545, 22.108], [7.615, 3.135, 21.621], [5.852, 8.43, 23.569], [2.434, 9.75, 19.989], [4.107, 8.39, 21.611], [2.038, 6.744, 14.476], [3.938, 3.432, 16.809], [4.288, 2.259, 18.44], [3.007, 9.144, 15.808], [6.183, 9.12, 17.54], [2.048, 1.622, 19.928], [7.611, 8.384, 21.613], [4.105, 5.662, 21.814], [5.347, 10.379, 15.688], [4.109, 0.416, 21.807], [5.856, 4.55, 22.105], [2.358, 3.175, 23.574], [1.404, 10.462, 17.526], [9.969, 4.344, 19.838], [7.616, 2.806, 18.755], [0.604, 7.137, 23.196], [7.652, 5.968, 17.995], [4.164, 6.098, 19.345], [9.355, 0.729, 23.62], [7.834, 8.505, 18.541], [7.608, 5.662, 21.813], [2.353, 4.548, 22.103], [4.108, 3.138, 21.618], [1.936, 8.5, 17.543], [0.19, 2.508, 14.802], [7.992, 10.015, 12.511], [7.316, 1.98, 15.976], [2.732, 4.401, 15.386], [0.23, 4.914, 15.33], [4.998, 8.404, 14.407], [6.555, 7.929, 16.09], [5.627, 3.394, 15.898], [4.116, 10.031, 17.858], [8.225, 2.581, 9.786], [6.29, 5.61, 16.058], [9.556, 6.037, 13.82], [0.394, 8.134, 16.154], [4.625, 6.22, 14.674], [1.761, 3.282, 17.434], [9.381, 7.644, 17.508]]}, "run_times": ["melt and quench of 2 cells with the learned potential PET-MAD, 64 runs (161 atoms): 2,062 to 7,058 s each on 4 vCPUs (AMD EPYC, Intel Xeon).", "r²SCAN relaxation, 128 runs (161 atoms): 92 to 856 s each on 16 vCPUs (AMD EPYC, Intel Xeon).", "HSE06 single point, 4 runs (161 atoms): 427 to 442 s each on 16 vCPUs (AMD EPYC)."]}